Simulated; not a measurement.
{"formula": "Na2Au2P2S6", "space_group": "C2", "property": "Mössbauer parameters", "of": {"nucleus": "197Au"}, "method": {"name": "r²SCAN", "program": "dft", "known_error": "Those of linear gold(I) were 11 to 38% too small, and those of square-planar gold(III) up to 1.9 mm/s off, most of all where the measured one is near zero."}, "notes": ["Spin–orbit coupling is left out, which can move the gradients at and beside Au. In our tests it moved some heavy elements' by next to nothing, and Bi's in Bi₂Se₃ by over half.", "The remaining notes are on the crystal's structure and ground state.", "The gap in r²SCAN is typically 20 to 30% too narrow, by our tests.", "With spin–orbit coupling a gap in r²SCAN is usually too narrow, so it needn't be nearer the real one than the gap without."], "structure": {"cell": {"a": 12.328, "b": 6.536, "c": 7.884, "beta": 120.83}, "sites": [["Na", "4c", 0.2111, 0, 0.7415], ["Au", "2a", 0, 0.2126, 0], ["Au", "2a", 0, 0.7342, 0], ["P", "4c", 0.0257, 0.4979, 0.6598], ["S", "4c", 0.0222, 0.2027, 0.3097], ["S", "4c", 0.1001, 0.709, 0.3404], ["S", "4c", 0.208, 0.5635, 0.8307]], "relaxed_in": "r²SCAN", "starting_structure": "a guess, made by putting other elements into another crystal's structure, and relaxing or resizing it with learned potentials"}, "values": {"sites": {"Au1": {"isomer_shift_mm_per_s": null, "quadrupole_splitting_mm_per_s": -5.13, "Vzz_1e21_V_per_m2": -48.2, "asymmetry": 0.15, "Vzz_axis": "towards a neighbouring S"}, "Au2": {"isomer_shift_mm_per_s": null, "quadrupole_splitting_mm_per_s": -5.28, "Vzz_1e21_V_per_m2": -49.6, "asymmetry": 0.16, "Vzz_axis": "towards a neighbouring S"}}}, "ground_state": {"method": "r²SCAN", "program": "dft", "energy_above_hull_meV_per_atom": 4, "magnetic_order": "none"}, "notes_on_the_results": {"notes": ["The parameters are for atoms at rest. Velocities are for the γ ray of 77.3 keV. The splitting has the sign of eQVzz, for the ground level's tabulated quadrupole moment Q of +547 mb (Stone, IAEA, INDC(NDS)-0833, 2021). A site's number counts its element's sites in the structure's order.", "At Au1 the isomer shift comes out as +2.04 mm/s.", "At Au2 the isomer shift comes out as +2.09 mm/s.", "By Löwdin's projections in the DFT code, Au1's d orbitals hold 9.69 electrons, and dxy + dx²−y² − (dxz + dyz)/2 − dz² is +0.24, with z along the axis of Vzz; Au2's d orbitals hold 9.69 electrons, and dxy + dx²−y² − (dxz + dyz)/2 − dz² is +0.24, with z along the axis of Vzz. These counts move charge from anions to cations, so they compare only between sites with like neighbours, and to about 0.03 electron. A positive imbalance makes Vzz more positive, but uneven p orbitals, which aren't counted, often outweigh it.", "The isomer shift is against a source in Pt, from the density at the nucleus by a straight line that is fitted to the measured shifts of 12 sites. It misses those by nearly a fifth of their range, so the shift isn't given as a value.", "The remaining notes are on the crystal's structure and ground state.", "The crystal's relaxation began in space group P1 with 12 atoms in the primitive cell, and ended within 0.03 Å of the higher symmetry of space group C2."]}, "run_times": {"this_property": ["r²SCAN single point with electric field gradients (12 atoms, 168 k-points): 94 s on 4 vCPUs (Intel Xeon).", "r²SCAN single point (12 atoms, 168 k-points): 30 s on 16 vCPUs (Intel Xeon).", "Together these used 14 vCPU-minutes."]}}